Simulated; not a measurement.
{"formula": "Sr2LaAgSe4", "space_group": "P2/m", "property": "effective masses", "method": {"name": "r²SCAN+rVV10 without spin–orbit coupling or phonons, as the bare bands' conductivity masses, averaged over each edge's carriers at 300 K", "program": "The DFT code and BoltzTraP2 26.3.1", "known_error": "In our tests against HSE06 with spin–orbit coupling, r²SCAN's mean masses were 8% off for the electrons of 12 semiconductors and 13% off for the holes of nine, which were mostly too light."}, "notes": ["A carrier's mass is the harmonic mean over directions.", "The distance to the next band is the least at one k-point, among the states within 0.1 eV of the edge.", "Coordinates of k are in the reciprocal axes of the conventional cell.", "The remaining notes are on the crystal's structure and ground state.", "r²SCAN+rVV10 puts Cu's and Ag's filled d levels too high, so such a compound's gap is typically 0.6 to 1.1 eV too narrow, and can close."], "structure": {"cell": {"a": 7.376, "b": 4.361, "c": 7.502, "beta": 109.86}, "sites": [["Ag", "1a", 0, 0, 0], ["Sr", "1f", 0, 0.5, 0.5], ["Sr", "1g", 0.5, 0, 0.5], ["La", "1e", 0.5, 0.5, 0], ["Se", "2m", 0.2544, 0, 0.7573], ["Se", "2n", 0.2452, 0.5, 0.2365]], "relaxed_in": "r²SCAN+rVV10", "starting_structure": "a calculated one from the Alexandria database"}, "values": {"electron_mass_mₑ": 0.52, "electron_masses_by_direction_mₑ": {"along [101]": 0.36, "along b": 0.36, "along [10−1]": 5.9}, "electron_density_of_states_mass_mₑ": 0.85, "effective_density_of_conduction_states_at_300_K_per_cm3": 2e+19, "conduction_bottom_at": "Γ", "distance_to_the_next_conduction_band_eV": 1.06, "hole_mass_mₑ": 0.71, "hole_masses_by_direction_mₑ": {"along b": 0.36, "along [101]": 0.74, "along [10−1]": 11}, "hole_density_of_states_mass_mₑ": 1.3, "effective_density_of_valence_states_at_300_K_per_cm3": 3.7e+19, "valence_top_at": "zone-boundary point k = (0.5, 0, 0)", "distance_to_the_next_valence_band_eV": 0.17}, "ground_state": {"method": "r²SCAN+rVV10", "program": "dft", "energy_above_hull_meV_per_atom": 89, "magnetic_order": "none"}, "run_times": {"this_property": ["r²SCAN+rVV10 single point with band energies, 5 runs (8 atoms, 48 k-points): from 10 s (bands at 72 k-points) to 16 s (bands at 320 k-points) on 16 vCPUs (AMD EPYC), summing to 64 s.", "r²SCAN+rVV10 single point with band energies (8 atoms, 48 k-points, bands at 14 k-points): 11 s on 4 vCPUs (AMD EPYC).", "BoltzTraP2, band interpolation and Boltzmann transport (8 atoms, 3 bands, 594 irreducible k-points): 26 s on 4 vCPUs (AMD EPYC).", "Together these used 20 vCPU-minutes."]}}